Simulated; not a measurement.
{"formula": "BaCoAs2", "space_group": "Fmm2", "property": "magnetic moments under pressure", "method": {"name": "r²SCAN, from cells of slightly less and more volume with the shape and atoms relaxed, at 0 K", "program": "dft", "known_error": "In our tests of r²SCAN on three strongly magnetic metals, the net moment's fall with pressure was within 12% of the measured one in two of them, but three times too small in YFe₂, and in 29 crystals whose d ln m/d ln V was 1 or more, another meta-GGA found no magnetic order in half, and typically differed by a factor of two in the rest."}, "notes": ["The remaining notes are on the crystal's structure and ground state.", "r²SCAN puts the magnetic metals Cr, Fe and Co too low in energy beside many of their compounds, so one that has been made can seem unstable, most of all where that element is among its competing phases.", "r²SCAN can give a metal moments that are too large, or that the real one lacks, and can choose the wrong order."], "caution": "Some of these results are doubtful; see the notes after them.", "structure": {"cell": {"a": 5.838, "b": 22.782, "c": 5.608}, "sites": [["Ba", "8c", 0, 0.1162, 0], ["Co", "8b", 0.25, 0.25, 0.2484], ["As", "8c", 0, 0.1979, 0.4985], ["As", "8d", 0.2113, 0, 0.2802]], "relaxed_in": "r²SCAN", "starting_structure": "a calculated one from the Alexandria database"}, "values": {"log_moment_slope_with_log_volume": 2.32, "hydrostatic_bulk_modulus_GPa": 55.6}, "ground_state": {"method": "r²SCAN", "program": "dft", "energy_above_hull_meV_per_atom": 71, "magnetic_order": "antiferromagnetic"}, "notes_on_the_results": {"notes": ["With 2% less and more volume (steps of 0.02 in ln V), and the shape and atoms relaxed, in the same magnetic order, the pressure changes by +1.16 and −1.07 GPa, which is a bulk modulus of 55.6 GPa. Each 1% of volume changes a by 0.45%, b by 0.20% and c by 0.35%.", "The integral of the spin density's size, which is 0.36 μB per atom, changes by −4.75% when squeezed and by +4.52% when stretched, so d ln m/d ln V is 2.32.", "Its elastic constants didn't settle whether the structure is mechanically stable, and these results are for it with its symmetry kept.", "The remaining notes are on the crystal's structure and ground state.", "Against the structure on which the magnetic orders were first compared, the lowest one's relaxation shifts atoms by up to 0.04 Å."]}, "run_times": {"this_property": ["r²SCAN relaxation in a fixed cell, 8 runs (16 atoms, 280 k-points, spin-polarised): from 48 s to 3.0 min (both of those: 3 steps) on 16 vCPUs, summing to 11 min."]}}